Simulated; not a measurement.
{"formula": "Hf2TiIn", "space_group": "I4/mmm", "property": "plasma frequency and Fermi velocity", "method": {"name": "r²SCAN", "program": "The DFT code and BoltzTraP2 26.3.1", "known_error": "In our tests on 28 metals, its plasma frequencies missed the measured ones by 13% in the median and were mostly too high, most of all in the magnets Fe and FeSn, at 1.7 and 2.6 times the measured."}, "notes": ["BoltzTraP2 interpolated the bands from 988 irreducible k-points. The sums over the Fermi surface are at 300 K, without spin–orbit coupling. The plasma frequency is Drude's, unscreened. All electrons are taken to have one mean free path λ, which isn't calculated. Correlations that make electrons heavier are left out.", "These are the figures of the magnetic order that is given, and can change much with that order."], "caution": "The crystal's structure or ground state is in some doubt; see the notes after the results.", "structure": {"cell": {"a": 4.256, "c": 9.094}, "sites": [["Hf", "4d", 0, 0.5, 0.25], ["Ti", "2a", 0, 0, 0], ["In", "2b", 0, 0, 0.5]], "relaxed_in": "r²SCAN", "starting_structure": "a calculated one from the Alexandria database"}, "values": {"plasma_frequency_eV": 2.59, "rms_fermi_velocity_1e5_m_per_s": 2.9, "resistivity_times_mean_free_path_1e-16_ohm_m2": 22.9, "lowest_plasma_frequency_eV": 1.56, "highest_plasma_frequency_eV": 2.97, "resistivity_times_mean_free_path_along_best_axis_1e-16_ohm_m2": 17.9, "resistivity_times_mean_free_path_along_worst_axis_1e-16_ohm_m2": 53.3}, "ground_state": {"method": "r²SCAN", "program": "dft", "energy_above_hull_meV_per_atom": 17, "magnetic_order": "antiferromagnetic"}, "notes_on_the_results": {"notes": ["The plasma frequency is 2.97 eV in the ab plane and 1.56 along c, with a root mean square of 2.59. On their own k-mesh, these sums have 0.63 states per eV and atom at the Fermi level.", "The resistivity times λ is 17.9 × 10⁻¹⁶ Ω m² in the ab plane and 53.3 along c, with a harmonic mean of 22.9.", "The remaining notes are on the crystal's structure and ground state.", "Only some starts reach its moments, and DFT often gives such a metal moments that the real one lacks, so this one's may not be real.", "In its magnetic order, a distortion strains the crystal by up to 0.4%, which is averaged out in the structure that is given."]}, "run_times": {"this_property": ["r²SCAN single point with band energies, 5 runs (8 atoms, 1,600 k-points, spin-polarised): from 38 s (bands at 320 k-points) to 2.8 min (bands at 988 k-points) on 16 vCPUs, summing to 6.4 min.", "BoltzTraP2, band interpolation and Boltzmann transport, 3 runs (8 atoms, 12 bands): from 5 s (128 irreducible k-points) to 7 s (988 irreducible k-points) on 4 vCPUs (AMD EPYC), summing to 18 s.", "Together these used 1.7 vCPU-hours."]}}